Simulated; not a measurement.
{"formula": "CdCoIO6", "space_group": "P312", "property": "band gap", "method": {"name": "HSE06, without phonons or spin–orbit coupling, but for the values that name the coupling", "program": "dft", "known_error": "In our tests on eight compounds of Cr, Fe, Co or Ni without moments, HSE06's gap was always wider than the measured one, by 0.5 to 2.3 eV, about as much as it lay above plain r²SCAN's."}, "notes": ["If this gap lies between the filled and the empty d levels of Co, HSE06 may overstate it, since in pyrite it sets such levels over 1 eV farther apart than GW does (Zhang and Jiang, 2021, Front. Chem. 9, 747972).", "HSE06's band edges were sought on its k-mesh, at points where the ground state's bands lie at or near their edges, and where its own levels pointed to a narrower gap. So a place that symmetry doesn't fix is usually taken from those bands, and is only rough.", "The change that spin–orbit coupling makes to the gap is from HSE06 made self-consistent with it.", "Coordinates of k are in the reciprocal axes of the conventional cell."], "values": {"band_gap_eV": 3.27, "gap_type": "indirect", "valence_top_at": "near k = (0.67, −0.33, 0.33)", "conduction_bottom_at": "Γ", "least_direct_gap_eV": 3.63, "least_direct_gap_at": "Γ", "band_gap_with_spin_orbit_eV": 3.22, "least_direct_gap_with_spin_orbit_eV": 3.62}, "structure": {"cell": {"a": 4.984, "c": 4.888}, "sites": [["Cd", "1a", 0, 0, 0], ["Co", "1d", "1/3", "2/3", 0.5], ["I", "1f", "2/3", "1/3", 0.5], ["O", "6l", 0.3687, -0.0001, 0.7143]], "relaxed_in": "r²SCAN", "starting_structure": "a calculated one from the Alexandria database"}, "ground_state": {"method": "r²SCAN", "program": "dft", "energy_above_hull_meV_per_atom": 0, "band_gap_eV": 1.6, "band_gap_with_spin_orbit_eV": 1.6, "magnetic_order": "none"}, "run_times": {"this_property": ["HSE06 single point with band energies, 2 runs (9 atoms): 11 s (96 k-points, bands at 2 k-points) and 14 s (4×4×4 k-mesh, bands at 1 k-point) on 16 vCPUs.", "HSE06+SOC single point with band energies (9 atoms, 4×4×4 k-mesh, bands at 1 k-point): 72 s on 16 vCPUs (Intel Xeon).", "Together these used 26 vCPU-minutes."]}}